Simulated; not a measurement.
{"formula": "Ge", "space_group": "P6_3/mmc", "property": "point defect", "of": {"defect": "Sb on Ge's site", "site": ["Ge", "4f", "1/3", "2/3", 0.1559]}, "method": {"name": "r²SCAN supercell at one k-point, searched from several starting structures in PBEsol, corrected for its size, and set against HSE06's band edges", "program": "VASP 6.6.1, with our DFT code for the band edges and the permittivity, and pydefect 0.10.1 for the correction", "known_error": "Twenty donors' levels were 0.15 eV from measured ones on average, but the seven deeper than 0.1 eV were 0.4 off and the worst 1.4; formation energies were 0.5 eV off for Schottky and Frenkel pairs, nearly all in halides, and a like calculation of neutral oxygen vacancies was 0.8 eV off."}, "notes": ["Only the nearest neighbours are listed, so longer bonds may be left out."], "caution": "Some of these results are doubtful; see the notes after them.", "values": {"host_band_gap_eV": 0.57, "stable_charges": [1, 0], "transition_levels": [{"charges": "+1/0", "above_valence_band_eV": 0.56, "below_conduction_band_eV": 0.01, "kind": "shallow donor"}], "formation_energy_with_fermi_level_at_valence_band_top_eV": {"+1": 0.47, "0": 1.04}, "formation_energy_with_fermi_level_in_mid_gap_eV": 0.76, "growth_for_these_energies": {"favours_the_defect": "most", "chemical_potentials_from_elements_at_0_K_eV": {"Sb": 0.0, "Ge": 0.0}, "in_equilibrium_with": ["the phases into which the crystal would decompose, in its place", "elemental Ge", "elemental Sb"]}}, "measured": ["Measured on Ge (Fd-3m): defect level below the conduction band 9.6 meV (for Sb, donor, approximate).", "Measured on Ge (Fd-3m): defect level below the conduction band 9.6 meV (for Sb, donor ground state).", "Measured on Ge (diamond, Fd-3m): defect level below the conduction band 0.01 eV (for Sb, donor)."], "structure": {"cell": {"a": 4.004, "c": 13.144}, "sites": [["Ge", "4e", 0, 0, 0.0932], ["Ge", "4f", "1/3", "2/3", 0.1559]], "relaxed_in": "r²SCAN", "starting_structure": "a calculated one from the Materials Project"}, "ground_state": {"method": "r²SCAN", "program": "our DFT code", "energy_above_hull_meV_per_atom": 8, "magnetic_order": "none"}, "notes_on_the_results": {"notes": ["Charges from +1 to −1 were calculated, in a supercell of 56 atoms whose images lie 10.6 Å apart. There, at one mean-value k-point, away from Γ, VASP relaxed ten defect structures with PBEsol, and then, with r²SCAN, the best at each charge that the defect held. A relaxation stops, often at its first step in the second functional, once it is predicted to gain under 4 meV more in the first or 8 meV in the second, and that gain is counted. One that runs out of steps may have up to 50 meV left. The size correction (after Kumagai and Oba) uses a static permittivity of 14.6 to 15.7 by axis, from our DFT code's perturbation theory with r²SCAN. That functional gives this crystal a direct gap of only 0.27 eV, so the permittivity is a rough one, from a coarse k-mesh that avoids the points of high symmetry. Of two sites it is on the one that is lowest at a charge of +1, by 0.03 eV in PBEsol. Its other charges were started only there, and on another site its levels may differ.", "Aligned by the mean electrostatic potential, HSE06's valence-band top lies 0.11 eV below r²SCAN's, and its conduction-band bottom 0.17 eV above r²SCAN's, whose gap is 0.28 eV with the supercell's settings. Unless it is said below, a deep level stays put while those edges move, so its depth changes by that edge's shift.", "The level (+1/0) is shallow: no deeper state of its electron was found by a search that began in PBEsol, and a hydrogen-like model with a calculated band mass of 0.13 free-electron masses binds it by under 0.01 eV.", "At a charge of +1, it has 4 Ge at 2.63 Å, where Ge had 4 Ge at 2.46 Å.", "These energies put the crystal 8 meV per atom above its competing phases of other formulas, which is within the functional's error, so it is taken as level with them, which narrows the chemical potentials' range or fixes them.", "At a charge of −1 the extra electrons spread widely from each of the search's usual starting structures that settled in PBEsol, whose conduction band lies too low. So three distorted starting structures were relaxed again at a k-point where that band lies 0.62 eV higher. The lowest structure that kept those electrons localised was relaxed in r²SCAN at the usual k-point, but gave no such state there. A DX centre isn't ruled out.", "The remaining notes are on the crystal's structure and ground state.", "Another structure of this formula, a measured one (COD 9011999) in space group Fd-3m, lies 7 meV per atom below the crystal.", "In r²SCAN, a gap as narrow as this crystal's is often half the real one, or less."]}, "run_times": {"this_property": ["Our DFT code, r²SCAN single point (8 atoms, 72 k-points): 5 s on 4 vCPUs (AMD EPYC).", "Our DFT code, HSE06 single point with band energies, 2 runs (8 atoms, 98 k-points): 35 s (bands at 1 k-point) and 49 s (bands at 3 k-points) on 16 vCPUs (AMD EPYC).", "Our DFT code, r²SCAN single point with band energies (8 atoms, 147 k-points, bands at 4 k-points): 6 s on 4 vCPUs (AMD EPYC).", "Our DFT code, r²SCAN DFPT permittivity and Born charges with their ground state (8 atoms, 72 k-points): 4.7 min on 4 vCPUs (AMD EPYC).", "Our DFT code, r²SCAN DFPT Γ-point phonons with their ground state (8 atoms, 72 k-points): 3.4 min on 16 vCPUs (AMD EPYC).", "pydefect, finite-size charge corrections, 10 runs: 2 to 3 s each on 4 vCPUs (Intel Xeon), summing to 25 s.", "Its runs, timed or not, include those on the perfect crystal, and any on an element, but not those behind its hull of competing phases."]}}